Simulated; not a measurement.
{"fragment": "CHC", "formula": "C2H", "covered_by": "O*, 21 in the cell, or 19.7 a nm²", "face": "Rh(211)", "about": "Part of a network of reactions for the thermal atomic layer deposition of Rh on itself. The slab was cut from the crystal at rev-vdW-DF2's lattice (a = 3.811 Å), and is 8.4 Å thick, with its lowest 50% of atoms held. It has (111) terraces three atoms wide, between (100) steps. In rev-vdW-DF2's tests of this slab with Cl, CO and an adatom, a finer k-mesh than the energies' moved an energy of adsorption by up to 0.02 eV (1.3%), a wider cell (where the site was the same) by 0.006 eV (0.4%), and more held layers by 0.03 eV (1.7%), where the percentages are of those energies' mean size. The clean slab has no moment in rev-vdW-DF2, but r²SCAN+rVV10 has a magnetic state that is 2 meV an atom lower, which isn't used.", "method": "Plane-wave PAW DFT in our DFT code. rev-vdW-DF2 made the structures and vibrations, from starts that learned potentials proposed, and r²SCAN+rVV10, optB88-vdW and RPBE are single points on those structures. optB88-vdW is close kin to rev-vdW-DF2, so their agreement shows little. RPBE has no dispersion, so it binds large fragments too weakly, to the slab and to each other. A star marks what is adsorbed. Energies are electronic, with no zero-point energy unless they say so. PET-MAD ran with D3 dispersion. The slab is Rh72, with its lowest 36 atoms held, in a cell of 1.07 nm² by 25 Å, with a dipole correction. Its k-mesh is 2×2 shifted for structures and 3×3 for energies, which are extrapolated from a Gaussian smearing of 0.2 eV. Each energy had a search for lower electronic states. rev-vdW-DF2's also tested for a magnet, and the other methods have spin only where it found one. In a bond or a structure the slab's atoms are marked (s) and the layer's (l), and z is from the slab's highest atom under the layer alone. Atoms count as bonded within 1.22 times the sum of their covalent radii plus 0.1 Å, and hollows of different stacking aren't told apart. Wavenumbers are with the slab held still, so by the reduced mass the stretch of a bond to one of its atoms is too low, by up to about half where that atom is much the lighter. The layer is held still too, so the stretch of a heavy atom's bond to one of its light atoms can be several times too low. The layer's copies are spectators, and whatever the equation names is added to them. Every structure has that same count, which stay whole on the slab but are arranged anew, and its energy is taken against the layer alone, as its own search arranged it, which needn't be the lowest way. What is added can squeeze the spectators into the rest of a small cell, which can cost more than on a wide face at this coverage. Only a metal atom that is added, bare or in a complex, may bond to spectators, and not if one of its ligands is their like. Any other bond to one counts as another species, and so as another step. Whether such a layer would form, or last at a process's temperature, isn't tested here.", "the_layer_alone_in_rev-vdW-DF2": {"copies_by_their_bonds": {"O to 3 Rh": 9, "O to 4 Rh": 6, "O to 2 Rh": 6}, "copies_under_a_slab_atom": 6, "it_rebuilds_the_face": "It moves atoms of the slab by up to about 1.5 Å."}, "known_errors": ["Against 9 binding energies of H, O and small molecules on Ru, Rh and Ir, derived from measurements, the mean absolute error was 0.33 eV (29% of the mean size) in rev-vdW-DF2, 0.49 (43%) in r²SCAN+rVV10, 0.33 (29%) in optB88-vdW and 0.29 (25%) in RPBE. In rev-vdW-DF2, all of them were too strong. RPBE's error is mostly that of NH₃ and two alkanes, which it binds too weakly or not at all. In rev-vdW-DF2, 7 differences between them of over 0.2 eV (0.61 on average) were 25% off, and 100% had the right sign. So rev-vdW-DF2 missed our pass mark (0.2 eV and 25%, with differences under 50% off and 85% right in sign). Trends between faces are barely tested. No measured case had a halogen, a precursor or a large ligand, or was on Mo or a compound.", "That check is of clean faces. Among spectators only two values were checked, water's binding among O on Ru and CO's barrier to burning among O on Rh (with 0.44 of a layer, against the measured 0.5), and the mean absolute error was 0.18 eV (20% of the mean size) in rev-vdW-DF2, 0.33 (37%) in r²SCAN+rVV10, 0.18 (21%) in optB88-vdW and 0.27 (30%) in RPBE. These are too few for a pass.", "A lower arrangement may exist. A fragment that is no step's reactant has seldom had such a start.", "Of 161 random states and tops on covered faces, a search twice as long from another seed found one lower by over 0.1 eV for 29 (18%), by 1.12 eV at most, and only a higher one for 25. It found one for 1 of the 2 that had none.", "In 14 random cases with no spin in the narrower cells, VASP's r²SCAN+rVV10 gave the saddles' heights over their two ends within 0.008 eV of this program's on average (1.0% of their mean size), and 0.04 eV at worst."], "search": "The learned potential PET-MAD relaxed 124 starts, and then 96 changes to the lowest. Some were set aside, as two spectators came within bonding distance (52 starts); one of the slab's atoms left its site (23 starts); it bonded to a spectator (19 starts); a spectator rose out of contact with the slab (2 starts). Another learned potential relaxed the lowest again. DFT relaxed 4 of the proposed structures.", "reaction": "2 CH4(g) → CHC* + 3.5 H2(g)", "its_energy_eV": {"covered": {"rev-vdW-DF2": 3.54, "r²SCAN+rVV10": 3.7, "optB88-vdW": 3.55, "RPBE": 4.54, "range": "1.00 eV, 26% of their mean size (0.16 eV without RPBE)", "signs": "agree"}, "clean": {"rev-vdW-DF2": 1.49, "r²SCAN+rVV10": 1.59, "optB88-vdW": 1.61, "RPBE": 2.28}}, "rise_from_the_clean_face_eV": {"rev-vdW-DF2": 2.05, "r²SCAN+rVV10": 2.11, "optB88-vdW": 1.94, "RPBE": 2.26, "range": "0.32 eV, 15% of their mean size (0.17 eV without RPBE)", "signs": "agree"}, "in_rev-vdW-DF2": {"bonded": "C to 3 Rh; C to 2 Rh", "bonded_on_the_clean_face": "C to 3 Rh; C to 2 Rh", "bonds_to_the_slab_Å": {"C1–Rh(s)": [1.94, 2.01, 2.01], "C2–Rh(s)": [2.07, 2.07]}, "own_bonds_Å": {"C1–C2": 1.42, "C2–H3": 1.1}, "bader_charge_e": -0.25, "bader_charges_e": {"C1": -0.27, "C2": -0.12, "H3": 0.15}, "work_function_eV": {"the_layer_alone": 7.13, "with_it": 7.01}, "moment_of_the_cell_μB": 1.0, "wavenumbers_cm-1": "373 426 550 571 632 779 1068 1170 3002", "to_the_nearest_spectators_Å": ["C2–O(l) 2.48", "C2–O(l) 2.52", "C1–O(l) 2.73"], "structure_Å": "C1 0.00 0.00 -1.21; C2 -0.50 -0.61 -0.03; H3 -0.18 -0.22 0.95; Rh(s) -1.08 0.78 -2.71; Rh(s) 0.98 -0.90 -2.71; Rh(s) 1.21 1.48 -1.46; Rh(s) -2.52 -1.06 0.03; Rh(s) -0.53 -2.68 0.03; O(l) -1.79 -2.19 1.39; O(l) -1.73 -2.12 -1.63; O(l) 2.13 -1.71 -1.25"}, "doubts": ["Some of these results are doubtful; see the notes after them."], "notes_on_the_results": {"doubts": ["CHC*, with the layer, moves an atom of the slab by about 1.4 Å, so it doesn't simply lie on the face as that was cut.", "CHC* has a moment, but r²SCAN+rVV10 would make the whole slab a magnet. So that method ran without spin, and its energy includes rev-vdW-DF2's change with spin, of -0.02 eV.", "In rev-vdW-DF2 1 of 4 starts of CHC* didn't stay as they were. The lowest of those moved an atom of the surface by 2.3 Å, 0.04 eV below the given state, which may be short-lived."]}, "run_times": ["a search for a fragment's layers with the learned potential PET-MAD (97 atoms): 5,657 s on 16 vCPUs (AMD EPYC).", "anneals by molecular dynamics, and relaxations with a learned potential, and not DFT (93 atoms): 70 s on one shared H100.", "relaxations with a learned potential, and not DFT, 2 runs (93 to 96 atoms): 1 s each on one shared H100.", "rev-vdW-DF2 relaxation of a slab in our DFT code, 9 runs (93 to 96 atoms): 95 to 755 s each on 16 vCPUs (AMD EPYC, Intel Xeon).", "rev-vdW-DF2 single point on a slab in our DFT code, with a search for lower electronic states, 4 runs (93 to 96 atoms): 38 to 1,439 s each on 16 vCPUs (AMD EPYC, Intel Xeon).", "a search for a fragment's poses with the learned potential PET-MAD (75 atoms): 126 s on 16 vCPUs (AMD EPYC).", "a search for a fragment's poses among spectators with the learned potential PET-MAD (96 atoms): 1,090 s on 16 vCPUs (AMD EPYC).", "r²SCAN+rVV10 single point on a slab in our DFT code, with a search for lower electronic states, 2 runs (93 to 96 atoms): 297 to 514 s each on 16 vCPUs (AMD EPYC).", "optB88-vdW single point on a slab in our DFT code, with a search for lower electronic states, 2 runs (93 to 96 atoms): 86 to 1,026 s each on 16 vCPUs (AMD EPYC).", "RPBE single point on a slab in our DFT code, with a search for lower electronic states, 2 runs (93 to 96 atoms): 58 to 1,338 s each on 16 vCPUs (AMD EPYC, Intel Xeon).", "rev-vdW-DF2 force constants of an adsorbate by finite differences in our DFT code (96 atoms): 500 s on 16 vCPUs (AMD EPYC)."]}